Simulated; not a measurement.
{"formula": "ZrTi2NiPd3As4", "space_group": "Pm", "property": "electric field gradients and quadrupole couplings", "method": {"name": "r²SCAN", "program": "our DFT code", "known_error": "In our tests on 74 crystals, 83 quadrupole couplings of various elements lay typically 10% from the measured ones, and within 25% four times in five, though small ones can be far off."}, "notes": ["The gradients are for atoms at rest. Vzz is the tensor's principal value of largest size. A coupling is the size of eQVzz/h, for the isotope's tabulated quadrupole moment Q (Stone, IAEA, INDC(NDS)-0833, 2021). A site's number counts its element's sites in the structure's order.", "The gradient at Ni is less sure than the known error says. In our repeats of gradients over 0.3 × 10²¹ V/m² that passed our other checks, our DFT code's and VASP's sizes differed by over a quarter at 17 of 48 sites of Ni and 12 of 44 of Ir, against 4% of all others."], "caution": "Some of these results are doubtful; see the notes after them.", "values": {"sites": {"Zr": {"Vzz_1e21_V_per_m2": 4.64, "asymmetry": 0.99, "isotope": "91Zr", "quadrupole_coupling_size_MHz": 19.7, "highest_NQR_line_MHz": 5.23}, "Ti1": {"Vzz_1e21_V_per_m2": -1.66, "asymmetry": 0.35, "isotope": "49Ti", "quadrupole_coupling_size_MHz": 9.89, "highest_NQR_line_MHz": 2.09}, "Ti2": {"Vzz_1e21_V_per_m2": -2.75, "asymmetry": 0.21, "isotope": "49Ti", "quadrupole_coupling_size_MHz": 16.4, "highest_NQR_line_MHz": 3.5}, "Ni": {"Vzz_1e21_V_per_m2": 1.51, "asymmetry": 0.99, "isotope": "61Ni", "quadrupole_coupling_size_MHz": 5.91, "highest_NQR_line_MHz": 3.41}, "Pd1": {"Vzz_1e21_V_per_m2": null}, "Pd2": {"Vzz_1e21_V_per_m2": null}, "Pd3": {"Vzz_1e21_V_per_m2": null}, "As1": {"Vzz_1e21_V_per_m2": 9.45, "asymmetry": 0.59, "Vzz_axis": "along c (towards a neighbouring Pd)", "isotope": "75As", "quadrupole_coupling_size_MHz": 71.1, "highest_NQR_line_MHz": 37.5}, "As2": {"Vzz_1e21_V_per_m2": -4.8, "asymmetry": 0.98, "isotope": "75As", "quadrupole_coupling_size_MHz": 36.1, "highest_NQR_line_MHz": 20.7}, "As3": {"Vzz_1e21_V_per_m2": -4.17, "asymmetry": 0.52, "Vzz_axis": "along b", "isotope": "75As", "quadrupole_coupling_size_MHz": 31.4, "highest_NQR_line_MHz": 16.4}, "As4": {"Vzz_1e21_V_per_m2": -13.3, "asymmetry": 0.95, "Vzz_axis": "towards a neighbouring Ti", "isotope": "75As", "quadrupole_coupling_size_MHz": 99.9, "highest_NQR_line_MHz": 56.9}}}, "structure": {"cell": {"a": 6.42, "b": 3.831, "c": 7.442, "beta": 90.19}, "sites": [["Zr", "1a", 0, 0, 0], ["Ti", "1b", 0.0774, 0.5, 0.6185], ["Ti", "1b", 0.5654, 0.5, 0.488], ["Ni", "1b", 0.168, 0.5, 0.2557], ["Pd", "1a", 0.3782, 0, 0.7374], ["Pd", "1a", 0.9122, 0, 0.3707], ["Pd", "1b", 0.6726, 0.5, 0.872], ["As", "1a", 0.3079, 0, 0.4018], ["As", "1a", 0.7896, 0, 0.6781], ["As", "1b", 0.2837, 0.5, 0.9441], ["As", "1b", 0.7594, 0.5, 0.1949]], "relaxed_in": "r²SCAN", "starting_structure": "a calculated one from the Open Quantum Materials Database"}, "ground_state": {"method": "r²SCAN", "program": "our DFT code", "energy_above_hull_meV_per_atom": 27, "magnetic_order": "none"}, "notes_on_the_results": {"notes": ["In 10²¹ V/m², Vzz comes out as +1.8 (asymmetry 0.63) at Pd1, +2.12 (asymmetry 0.44) at Pd2 and −2.98 (asymmetry 0.19) at Pd3. That isn't given as a value, since it's what is left of large parts that cancel, on which our codes have disagreed.", "By Löwdin's projections, As1's p orbital along the axis of Vzz holds 1.23 electrons, and the two across it 1.32 each on average; As2's p orbital along the axis of Vzz holds 1.33 electrons, and the two across it 1.30 each on average; As4's p orbital along the axis of Vzz holds 1.34 electrons, and the two across it 1.22 each on average. These counts move charge from anions to cations, so they compare only between sites with like neighbours, and to about 0.03 electron. In our tests an imbalance of under 0.2 electron followed the gradient poorly.", "At Zr, Ti1, Ti2 and Ni, a coarser mesh of k-points may change the gradient by up to a quarter, or by 0.04 × 10²¹ V/m² where it is small.", "Where the asymmetry is near 1, Vzz's sign and axis say little.", "The remaining notes are on the crystal's structure and ground state.", "The ground state's bands, in r²SCAN, touch or overlap only slightly, and that functional can close a real gap."]}, "run_times": {"this_property": ["Our DFT code, r²SCAN single point with electric field gradients, 2 runs (11 atoms): 26 s (480 k-points) and 44 s (1,008 k-points) on 16 vCPUs (AMD EPYC).", "Our DFT code, r²SCAN single point (11 atoms, 480 k-points): 37 s on 16 vCPUs (AMD EPYC).", "Together these used 29 vCPU-minutes."]}}